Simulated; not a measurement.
{"formula": "SnGeSe3", "space_group": "P2_1/c", "property": "refractive index and optical absorption", "method": {"name": "r²SCAN+rVV10 by independent particles, moved to HSE06's gap, without excitons, local fields, phonons or spin–orbit coupling", "program": "dft", "known_error": "In our tests on 54 crystals with direct gaps over 1.2 eV, it missed the refractive index measured below the gap by 3% on average, while Abbe numbers were about a quarter too high, and absorption near the edge was often only half the measured."}, "notes": ["Local fields would lower the index and the absorption most for light polarised perpendicular to its layers. In our tests on four layered semiconductors, that index less the one within the layers was 0.2 to 0.6 too high, so a large birefringence may be half the real one, and a small one many times too small or of the wrong sign.", "The onsets share the error of HSE06's gap. In our tests on 150 semiconductors to which it gave 1 to 4 eV, HSE06 missed the measured gap by 0.3 eV on average, and was up to about 1 eV too narrow in ionic ones."], "caution": "Some of these results are doubtful; see the notes after them.", "values": {"refractive_index_at_long_wavelengths": 3.03, "electronic_permittivity": 9.16, "refractive_index_at_589_nm": 3.69, "refractive_index_at_589_nm_by_polarisation": {"at 7° from a": 3.61, "along b": 3.63, "nearly perpendicular to the ab plane": 3.83}, "birefringence_at_long_wavelengths": 0.102, "birefringence_at_589_nm": 0.213, "abbe_number": null, "onset_of_direct_absorption_at_1_per_μm_eV": 1.81, "onset_above_band_gap_eV": 0.35, "onset_of_direct_absorption_at_10_per_μm_eV": 2.28, "direct_absorption_at_589_nm_per_μm": 3.4, "efficiency_of_an_ideal_solar_cell_0.5_μm_thick_by_direct_absorption_percent": 20.2}, "structure": {"cell": {"a": 7.493, "b": 10.452, "c": 7.269, "beta": 105.01}, "sites": [["Sn", "4e", 0.1272, 0.0906, 0.2505], ["Ge", "4e", 0.3201, 0.7041, 0.5055], ["Se", "4e", 0.0416, 0.683, 0.9378], ["Se", "4e", 0.2256, 0.495, 0.4031], ["Se", "4e", 0.4854, 0.2031, 0.674]], "relaxed_in": "r²SCAN+rVV10", "starting_structure": "a calculated one from the Open Quantum Materials Database"}, "ground_state": {"method": "r²SCAN+rVV10", "program": "dft", "energy_above_hull_meV_per_atom": 7, "magnetic_order": "none"}, "notes_on_the_results": {"notes": ["Every transition is moved up by 0.42 eV, which makes the least direct gap 1.72 eV, as in HSE06. The band gap in HSE06 is 1.46 eV, and without phonons nothing is absorbed between the two.", "The transition across r²SCAN+rVV10's least direct gap, at Γ, is weak: its Kane energy 2|p|²/m is 0.28 eV, as a mean over polarisations. That is summed over the 2 transitions within about 0.03 eV of the lowest. The first transition at that point whose mean Kane energy is 1 eV or more lies 0.56 eV higher.", "Some polarisation reaches 1 per μm at 1.74 eV, and at 1.97 eV all of them do, a spread of 0.23 eV. The first polarisation lies at 3° from c and the last along b, 90° apart.", "Up to 9 eV, the mean ε₂, smoothed by 0.1 eV, has a peak of 14 at 4.0 eV.", "Light of 589 nm lies above the direct gap, so the index there is the real part of a complex one, which we haven't tested and which can change fast with the wavelength. The mean index rises by 0.2630 from 656 to 486 nm, for an Abbe number of 10.2, which doesn't count, since the crystal absorbs at or near those wavelengths.", "Sunlight (AM1.5G) offers 30.6 mA/cm² above the band gap of 1.46 eV, of which a film 500 nm thick on a mirror, with no reflection at its front, absorbs 19.1 by direct transitions. With only the radiative loss of a perfect absorber with that gap, a film's efficiency would be 20.2%.", "The remaining notes are on the crystal's structure and ground state.", "At its size, the gap in r²SCAN+rVV10 is typically 20 to 40% too narrow, by our tests, and can be under half the real one."]}, "run_times": {"this_property": ["HSE06 single point with band energies (20 atoms, 45 k-points, bands at 5 k-points): 46 s on 32 vCPUs (AMD EPYC).", "r²SCAN+rVV10 single point with independent-particle optics (20 atoms, 32 k-points, 250 bands, k·p interpolation between the k-points): 47 s on 16 vCPUs (AMD EPYC).", "r²SCAN+rVV10 single point with independent-particle optics (20 atoms, 32 k-points, 1 k-point for the optics, 31 empty bands): 29 s on 16 vCPUs (AMD EPYC).", "Together these used 45 vCPU-minutes."]}}